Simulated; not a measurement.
{"formula": "V5Mo4Mn", "space_group": "P4/mmm", "property": "plasma frequency and Fermi velocity", "method": {"name": "r²SCAN", "program": "The DFT code and BoltzTraP2 26.3.1", "known_error": "In our tests on 28 metals, its plasma frequencies missed the measured ones by 13% in the median and were mostly too high, most of all in the magnets Fe and FeSn, at 1.7 and 2.6 times the measured."}, "notes": ["BoltzTraP2 interpolated the bands from 891 irreducible k-points. The sums over the Fermi surface are at 300 K, without spin–orbit coupling. The plasma frequency is Drude's, unscreened. All electrons are taken to have one mean free path λ, which isn't calculated. Correlations that make electrons heavier are left out.", "These are the figures of the magnetic order that is given, and can change much with that order.", "The remaining notes are on the crystal's structure and ground state.", "r²SCAN can give a metal moments that are too large, or that the real one lacks, and can choose the wrong order."], "structure": {"cell": {"a": 3.05, "c": 15.211}, "sites": [["V", "1a", 0, 0, 0], ["V", "2g", 0, 0, 0.2016], ["V", "2g", 0, 0, 0.4015], ["Mo", "2h", 0.5, 0.5, 0.1007], ["Mo", "2h", 0.5, 0.5, 0.3024], ["Mn", "1d", 0.5, 0.5, 0.5]], "relaxed_in": "r²SCAN", "starting_structure": "a calculated one from the Alexandria database"}, "values": {"plasma_frequency_eV": 5.59, "rms_fermi_velocity_1e5_m_per_s": 5.29, "resistivity_times_mean_free_path_1e-16_ohm_m2": 8.96, "lowest_plasma_frequency_eV": 4.15, "highest_plasma_frequency_eV": 6.18, "resistivity_times_mean_free_path_along_best_axis_1e-16_ohm_m2": 7.37, "resistivity_times_mean_free_path_along_worst_axis_1e-16_ohm_m2": 15.8, "spin_polarisation_of_current_percent": -14}, "ground_state": {"method": "r²SCAN", "program": "dft", "energy_above_hull_meV_per_atom": 22, "magnetic_order": "ferrimagnetic"}, "notes_on_the_results": {"notes": ["The plasma frequency is 6.18 eV in the ab plane and 4.15 along c, with a root mean square of 5.59.", "The resistivity times λ is 7.37 × 10⁻¹⁶ Ω m² in the ab plane and 15.8 along c, with a harmonic mean of 8.96.", "The mean plasma frequency is 3.66 eV for the majority spin and 4.23 eV for the minority spin, which add in squares. In these sums the two spins have 0.33 and 0.28 states per eV and atom, with root-mean-square velocities of 4.72 and 5.89 × 10⁵ m/s. With one relaxation time, the current's spin polarisation is 14%, in favour of the minority spin."]}, "run_times": {"this_property": ["r²SCAN single point with band energies, 8 runs (10 atoms, 676 k-points, spin-polarised): from 12 s (bands at 63 k-points) to 39 s (bands at 366 k-points) on 16 vCPUs (AMD EPYC), summing to 3.8 min.", "BoltzTraP2, band interpolation and Boltzmann transport, 4 runs (10 atoms, 26 bands): from 7 s (144 irreducible k-points) to 14 s (891 irreducible k-points) on 4 vCPUs (AMD EPYC), summing to 39 s.", "Together these used 63 vCPU-minutes."]}}